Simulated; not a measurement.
{"material": "amorphous Ta₅₄Y₂₉Zr₁₇ oxide", "family": "amorphous high-κ oxides", "design": {"base": "Ta", "second": "Zr", "second_percent": 17, "third": "Y", "third_percent": 29, "fourth": null, "fourth_percent": 0, "nitrogen": 0}, "nominal_atomic_percent": {"O": 68.0, "Ta": 17.28, "Y": 9.28, "Zr": 5.44}, "method": "The learned potential PET-MAD-S 1.6 cooled 6 melts of about 99 atoms (starting temperature 4100 to 4400 K) at 90 to 98 K/ps, with its pressure corrected to DFT's, to 45% of their starting temperature, and then to 300 K in a few ps. r²SCAN+rVV10 then relaxed each glass's atoms and volume at 0 K. Springs kept the hot anions from pairing. So fast a quench leaves more disorder than a real glass has, and the composition may really crystallise or unmix. VASP then calculated the cells in r²SCAN+rVV10 at one k-point, without spin. A cell counts as relaxed if no force is over 0.15 eV/Å. A learned potential proposes how the ions follow a strain or a field, and directions in which it slides are pinned. That can leave one cell's modulus a fifth too high. The moduli are Voigt's averages, an upper bound. Neighbours are counted within 1.32 times the cation's usual distance to its three nearest anions, and their means are over the cations. The mean bond length averages each kind of bond's median. The formation energy is from the elements' crystals and molecules, whose runs had their own cutoff and k-meshes, with no correction. The electrons' responses are plain r²SCAN's. The spectrum is of independent electrons on a finer mesh, with the empty bands raised by HSE06's shift. Tauc's line is fitted where α is 30,000 to 200,000 per cm, and no gap is given where it ends well below the cells' lowest transitions. The index is at 633 nm, from ε∞ in a finite field, with that spectrum's dispersion.", "check_against_measurements": {"summary": "Against measurements on dense films and bulk glasses of oxides and oxynitrides, this method's mean error, and its root-mean-square error in a change, were: density 1% low and 5% (45 cases); Young's modulus 18% low and 21% (29 cases); index 1% high and 3% (34 cases); dielectric constant κ 3% low and 37% (76 cases); Tauc gap 13% low and 23% (31 cases, and 1 with no value). Over amorphous materials of all sorts, they were 1% high and 2% for 50 bond lengths, and 1% high and 13% for 53 coordination numbers. No formation energy or thermal conductivity was compared.", "properties": {"density": {"bar": "met", "least_change_taken_as_resolved": "12%"}, "Young's modulus": {"bar": "missed, with an error in a change of 21% (23% among films), against a bar of 11% and 64% for predicting no change", "least_change_taken_as_resolved": "26%"}, "refractive index": {"bar": "missed, with an error in a change of 4.1% among films, against a bar of 3.5% and 19% for predicting no change", "least_change_taken_as_resolved": "7%"}, "dielectric constant κ": {"bar": "missed, with an error in a change of 37% (45% among films), against a bar of 15% and 90% for predicting no change", "least_change_taken_as_resolved": "57%"}, "Tauc gap": {"bar": "missed, with an error in a change of 23%, against a bar of 9% and 39% for predicting no change", "least_change_taken_as_resolved": "26%"}, "mean bond length": {"bar": "missed, with an error in a change of 2.7% among films, against a bar of 2% and 22% for predicting no change", "least_change_taken_as_resolved": "4%"}, "mean coordination number": {"bar": "missed, with an error in a change of 13% (15% among films), against a bar of 10% and 69% for predicting no change", "least_change_taken_as_resolved": "17%"}}}, "density_g_per_cm3": {"mean": 7.04, "standard_error": 0.049, "cells": 6}, "youngs_modulus_gpa": {"mean": 108.72, "standard_error": 2.478, "cells": 6}, "refractive_index": {"mean": 2.099, "standard_error": 0.012, "cells": 4}, "static_dielectric_constant": {"mean": 20.24, "standard_error": 0.907, "cells": 4}, "tauc_gap_ev": {"mean": 4.943, "standard_error": 0.016, "cells": 4}, "mean_coordination": {"mean": 6.289, "standard_error": 0.055, "cells": 6}, "mean_bond_length_angstrom": {"mean": 2.114, "standard_error": 0.004, "cells": 6}, "formation_energy_ev_per_atom": {"mean": -3.389, "standard_error": 0.004, "cells": 6}, "reuss_lower_bound_on_youngs_modulus_gpa": 97.429, "neighbours": {"O": {"Ta": {"number": 1.5, "median_distance_angstrom": 1.98}, "Y": {"number": 0.941, "median_distance_angstrom": 2.314}, "Zr": {"number": 0.517, "median_distance_angstrom": 2.137}}, "Ta": {"O": {"number": 5.883, "median_distance_angstrom": 1.98}}, "Y": {"O": {"number": 6.909, "median_distance_angstrom": 2.314}}, "Zr": {"O": {"number": 6.531, "median_distance_angstrom": 2.137}}}, "spectrum": {"note": "Near and below the gap it includes the defect states that so fast a quench leaves.", "photon_energy_ev": [3.9, 4.4, 4.9, 5.4, 5.9, 6.4, 6.9, 7.4, 7.9], "epsilon_2": [0.0, 0.0, 0.023, 0.482, 1.896, 3.704, 5.001, 5.286, 5.183]}, "notes_on_the_results": {"remarks": ["HSE06's highest filled and lowest empty levels at Γ, which may be a defect's, lie 4.97, 4.58, 4.88, 4.94 eV apart in the cells. It puts the six levels on each side of the gap 1.08 eV further apart, on average, than r²SCAN does.", "Tauc's line is fitted to the cells' mean r²SCAN spectrum of independent electrons, raised by that much, where α is 30,000 to 200,000 cm⁻¹. α first reaches 10,000 cm⁻¹ at 5.10 eV and 100,000 cm⁻¹ at 5.65 eV.", "The cells' own indices are 2.125, 2.106, 2.069, 2.094, and those cells' mean density is 7.027 g/cm³."]}, "run_times": ["melt and quench on the learned potential PET-MAD-S 1.6 (with VASP's single points, to correct its pressure), 6 runs (97 to 103 atoms): 7,507 to 9,701 s each on 4 vCPUs (AMD EPYC).", "r²SCAN+rVV10 relaxation in VASP, 6 runs (97 to 103 atoms): 493 to 1,508 s each on 16 vCPUs (AMD EPYC, Intel Xeon).", "r²SCAN response to a field in VASP, 4 runs (97 to 100 atoms): 1,550 to 3,199 s each on 16 vCPUs (AMD EPYC).", "r²SCAN+rVV10 force constants in VASP, 4 runs (97 to 100 atoms): 458 to 779 s each on 16 vCPUs (AMD EPYC, Intel Xeon).", "r²SCAN+rVV10 elastic constants in VASP, 6 runs (97 to 103 atoms): 488 to 1,663 s each on 16 vCPUs (AMD EPYC, Intel Xeon).", "HSE06 levels in VASP, 4 runs (97 to 100 atoms): 199 to 280 s each on 16 vCPUs (AMD EPYC, Intel Xeon).", "r²SCAN optical spectrum in VASP, 4 runs (97 to 100 atoms): 596 to 1,113 s each on 16 vCPUs (AMD EPYC)."]}